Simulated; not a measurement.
{"formula": "Ba2Rh3O9", "space_group": "I23", "property": "electric field gradients and quadrupole couplings", "method": {"name": "r²SCAN", "program": "dft", "known_error": "In our tests on 74 crystals, none a known magnet or with a U, 83 quadrupole couplings lay typically 10% from the measured ones, but small ones can be far off, and in four salts with nearly degenerate d orbitals Fe's Mössbauer splittings were mostly 1.6 to 3 times too large."}, "notes": ["The gradients are for atoms at rest. Vzz is the tensor's principal value of largest size. A coupling is the size of eQVzz/h, for the isotope's tabulated quadrupole moment Q (Stone, IAEA, INDC(NDS)-0833, 2021). A site's number counts its element's sites in the structure's order.", "The gradients are those of the magnetic state, whose order, uneven filling of the orbitals or slight distortion can give a site a gradient or an asymmetry that the structure's symmetry forbids. Where it makes a site's atoms differ, the largest is given. An NQR line leaves out the hyperfine field of that order, which would split it.", "The remaining notes are on the crystal's structure and ground state.", "Without a U, r²SCAN can turn an insulating oxide or halide with moments into a metal.", "r²SCAN can give a metal moments that are too large, or that the real one lacks, and can choose the wrong order."], "caution": "Some of these results are doubtful; see the notes after them.", "values": {"sites": {"Ba": {"Vzz_1e21_V_per_m2": 23.9, "asymmetry": 0.0, "isotope": "137Ba", "quadrupole_coupling_size_MHz": 137, "highest_NQR_line_MHz": 68.3}, "Rh": {"Vzz_1e21_V_per_m2": 6.11, "asymmetry": 0.72}, "O1": {"Vzz_1e21_V_per_m2": -5.48, "asymmetry": 0.72, "Vzz_axis": "along ⟨100⟩", "isotope": "17O", "quadrupole_coupling_size_MHz": 3.39, "highest_NQR_line_MHz": 0.94}, "O2": {"Vzz_1e21_V_per_m2": 9.21, "asymmetry": 0.54, "Vzz_axis": "at 31° to its shortest bond (to Rh)", "isotope": "17O", "quadrupole_coupling_size_MHz": 5.7, "highest_NQR_line_MHz": 1.63}}}, "structure": {"cell": {"a": 9.4}, "sites": [["Ba", "8c", 0.188, 0.188, 0.188], ["Rh", "12e", 0.342, 0.5, 0], ["O", "12d", 0.3643, 0, 0], ["O", "24f", 0.0219, 0.3401, 0.7099]], "relaxed_in": "r²SCAN", "starting_structure": "a guess, made by putting other elements into another crystal's structure, and relaxing or resizing it with learned potentials"}, "ground_state": {"method": "r²SCAN", "program": "dft", "energy_above_hull_meV_per_atom": 10, "magnetic_order": "ferromagnetic", "kind_of_order_is_decided_in_this_method": false}, "notes_on_the_results": {"notes": ["By Löwdin's projections, O1's p orbital along the axis of Vzz holds 1.67 electrons, and the two across it 1.57 each on average; O2's p orbital along the axis of Vzz holds 1.48 electrons, and the two across it 1.68 each on average. These counts move charge from anions to cations, so they compare only between sites with like neighbours, and to about 0.03 electron. In our tests such counts followed large changes of a gradient, but not always those of about 10%.", "At Ba and Rh, a coarser mesh of k-points may change the gradient by up to a quarter, or by 0.04 × 10²¹ V/m² where it is small.", "The remaining notes are on the crystal's structure and ground state.", "The magnetic order is undecided, since the lowest states are too close to rank with confidence.", "The ground state leaves out spin–orbit coupling, which is strong on Rh, and can change or remove the moments, and with them the order and any gap."]}, "run_times": {"this_property": ["r²SCAN single point with electric field gradients, 2 runs (28 atoms, spin-polarised): 39 s (5×5×5 k-mesh) and 63 s (256 k-points) on 16 vCPUs (AMD EPYC).", "r²SCAN single point (28 atoms, 6×6×6 k-mesh, spin-polarised): 89 s on 16 vCPUs (AMD EPYC).", "Together these used 51 vCPU-minutes."]}}